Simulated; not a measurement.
{"formula": "Ga3AlAs4", "space_group": "P-43m", "property": "a dopant's or impurity's charge states, levels and formation energy", "of": {"defect": "Pd on Al's site"}, "series": ["Guests on Al's site in Ga3AlAs4 (P-43m)", "Pd on Al's site in different crystals"], "results": {"r²SCAN": {"method": {"name": "r²SCAN supercell at one k-point, searched from several starting structures in PBEsol, corrected for its size, and set against HSE06's band edges, with the energies of the states that are stable or nearly so from a larger supercell of 96 atoms at four k-points", "program": "VASP 6.6.1 for the supercells and the alignment of the band edges, and our DFT code for the host's permittivities, gap in HSE06 and competing phases, with our own scripts for the search, the relaxations and the size correction", "known_error": "As it's run here, against 33 measured levels of 4d and 5d metals on a site (21 in Si or Ge), this method was 0.18 eV off on average, or 14% of the gap (35% at worst), and mostly too high, where guessing mid-gap is 26% off. Any that it didn't find in the gap (5) count as at its edge. That passed our mark. The tests of the method as it's run here weren't blind: the calculation, and our rules for which values count, were refined after results on those cases had been seen, though nothing was fitted to them. Formation energies were checked only for 8 interstitial 3d metals in Si, and were 0.43 eV (16%) from measured ones on average, and mostly too low.", "formation_energies": "They are VASP's, all raised by 0.02 eV, which is our DFT code's difference from it on single points at a charge of −1, each with its own elements. That is because VASP's PAW files here are lighter."}, "values": {"host_band_gap_in_HSE06_eV": 1.67, "stable_charges": [2, 1, 0, -1, -2], "transition_levels": [{"charges": "+2/+1", "above_valence_band_eV": 0.02, "below_conduction_band_eV": 1.65}, {"charges": "+1/0", "above_valence_band_eV": 0.3, "below_conduction_band_eV": 1.37}, {"charges": "0/-1", "above_valence_band_eV": 0.74, "below_conduction_band_eV": 0.93}, {"charges": "-1/-2", "above_valence_band_eV": 1.26, "below_conduction_band_eV": 0.41}], "formation_energy_with_fermi_level_at_valence_band_top_eV": {"+2": 1.79, "+1": 1.81, "0": 2.11, "-1": 2.85, "-2": 4.11, "-3": 5.82}, "formation_energy_with_fermi_level_in_mid_gap_eV": 2.01, "growth_for_these_energies": {"favours_the_defect": "most", "chemical_potentials_from_elements_at_0_K_eV": {"Pd": -0.75, "Al": -1.11}, "in_equilibrium_with": ["solid PdAs₂ from the Materials Project", "solid AlAs from the Materials Project", "solid PdAl from the Materials Project"]}, "unpaired_electrons": {"+2": 1, "+1": null, "0": null, "-1": null, "-2": 1}, "capture_of_a_carrier": {"check_of_the_relaxation_energy": {"method": "r²SCAN in VASP, on its own structures, corrected for each cell's size", "in_the_first_supercell_at_one_k_point_eV": 0.16, "in_96_atoms_with_four_k_points_eV": 0.09, "note": "If the defect's level is nearly degenerate, those four can hide a real Jahn–Teller distortion, and that cell's value may itself be too low."}, "doubt": "In r²SCAN a larger supercell with four k-points makes the relaxation energy 44% lower. If the defect's level is nearly degenerate, those four can hide a real Jahn–Teller distortion, and that cell's value may itself be too low. Neither cell's value is known to be right. This capture's own is the first cell's, so it and the distance, Huang–Rhys factor, barrier and emission that go with it can't be trusted. The zero-phonon line doesn't depend on it.", "charge_before": 0, "captures": "electron", "zero_phonon_line_eV": 0.93, "relaxation_energy_eV": 0.16, "mean_phonon_energy_meV": 20, "huang_rhys_factor": null, "classical_barrier_to_nonradiative_capture_eV": null, "emission_peak_if_radiative_eV": null, "emission_width_at_300_K_eV": null}}, "bader_charges": {"method": "Bader's partition of r²SCAN's density in our DFT code, on VASP's structures and spins, in units of e. They are usually much smaller than formal charges.", "by_the_cell's_charge": {"+2": {"guest": -0.06, "atom_that_it_replaces": 2.1, "nearest_neighbours": [{"element": "As", "count": 4, "mean_charge": -0.44, "in_the_perfect_crystal": -1.1}]}, "+1": {"guest": -0.07, "atom_that_it_replaces": 2.1, "nearest_neighbours": [{"element": "As", "count": 4, "mean_charge": -0.49, "in_the_perfect_crystal": -1.1}]}, "0": {"guest": -0.08, "atom_that_it_replaces": 2.1, "nearest_neighbours": [{"element": "As", "count": 4, "mean_charge": -0.54, "in_the_perfect_crystal": -1.1}]}, "−1": {"guest": -0.1, "atom_that_it_replaces": 2.1, "nearest_neighbours": [{"element": "As", "count": 4, "mean_charge": -0.6, "in_the_perfect_crystal": -1.1}]}, "−2": {"guest": -0.2, "atom_that_it_replaces": 2.1, "nearest_neighbours": [{"element": "As", "count": 4, "mean_charge": -0.62, "in_the_perfect_crystal": -1.1}]}}}, "second_code": {"method": "Our DFT code repeated the stable states in r²SCAN as single points on VASP's structures and spins, with its own PAW files and its own energies of the elements. It then searched each for a lower electronic state, with the spin free and the atoms held. The structures, the band edges, any change in a larger supercell and any hydrogen-like estimate are taken from the first calculation, so those aren't checked.", "levels_above_valence_band": {"(+2/+1)": {"VASP_eV": 0.02, "dft_eV": 0.03, "difference_as_percent_of_the_gap": 0.4}, "(+1/0)": {"VASP_eV": 0.3, "dft_eV": 0.3, "difference_as_percent_of_the_gap": -0.2}, "(0/−1)": {"VASP_eV": 0.74, "dft_eV": 0.73, "difference_as_percent_of_the_gap": -0.4}, "(−1/−2)": {"VASP_eV": 1.26, "dft_eV": 1.26, "difference_as_percent_of_the_gap": 0.1}}, "formation_energy_from_the_elements_in_mid_gap": {"VASP_eV": 2.36, "dft_eV": 2.37, "difference_as_percent": 0.7}, "search_by_charge": {"+2": "It found no state more than 0.05 eV lower.", "+1": "It found no state more than 0.05 eV lower.", "0": "It found no state more than 0.05 eV lower.", "−1": "It found no state more than 0.05 eV lower.", "−2": "It found no state more than 0.05 eV lower."}}, "g0w0": {"method": "Our DFT code ran G₀W₀ from r²SCAN, without spin–orbit coupling, on the host's own cell, with a k-mesh of 3×3×3, and on the defect's closed shells, with the supercell's 48 sites and one k-point. A closed shell's quasiparticle gives the level with the atoms held, and our own code corrects that for the cell's size, taking its charge as a point. VASP's energy of the relaxation that follows is added where an electron leaves, and subtracted where one arrives. A level that takes several electrons at once is the mean of its steps. These levels weren't converged in the cell's size or checked against measurements, and a d or f level can depend strongly on the functional from which G₀W₀ starts.", "host's_gap_eV": 1.77, "levels": {"(+2/+1)": {"r²SCAN's_level_as_percent_of_HSE06's_gap": 1, "doubt": "Our DFT code warned of this quasiparticle, or it mixes several of r²SCAN's orbitals.", "G₀W₀'s_level_above_its_valence_band_eV": 0.14, "as_percent_of_its_gap": 8, "steps": [{"from_charge": 1, "to_charge": 2, "G₀W₀'s_level_with_the_atoms_held_eV": -0.3, "r²SCAN's_relaxation_energy_eV": 0.16, "change_in_a_larger_supercell_eV": 0.29}]}, "(+1/0)": {"r²SCAN's_level_as_percent_of_HSE06's_gap": 18, "G₀W₀'s_level_above_its_valence_band_eV": 0.34, "as_percent_of_its_gap": 19, "steps": [{"from_charge": 1, "to_charge": 0, "G₀W₀'s_level_with_the_atoms_held_eV": 0.28, "r²SCAN's_relaxation_energy_eV": 0.1, "change_in_a_larger_supercell_eV": 0.15}]}}}}, "HSE06": {"method": {"name": "HSE06 supercell at one k-point, with the atoms relaxed from where r²SCAN left them after a search in PBEsol, and corrected for its size, with r²SCAN's changes of energy in a larger supercell of 96 atoms at four k-points", "program": "Our DFT code, after the semilocal runs in VASP 6.6.1, with our own scripts for the search, the relaxations and the size correction", "known_error": "As it's run here, against 33 measured levels of 4d and 5d metals on a site (21 in Si or Ge), this method was 0.12 eV off on average, or 10% of the gap (32% at worst), and mostly too high, where guessing mid-gap is 26% off. Any that it didn't find in the gap (6) count as at its edge. That passed our mark. The tests of the method as it's run here weren't blind: the calculation, and our rules for which values count, were refined after results on those cases had been seen, though nothing was fitted to them."}, "values": {"host_band_gap_eV": 1.67, "stable_charges": [1, 0, -1, -2], "transition_levels": [{"charges": "+1/0", "above_valence_band_eV": 0.23, "below_conduction_band_eV": 1.45}, {"charges": "0/-1", "above_valence_band_eV": 0.7, "below_conduction_band_eV": 0.98}, {"charges": "-1/-2", "above_valence_band_eV": 1.23, "below_conduction_band_eV": 0.44}], "capture_of_a_carrier": {"check_of_the_relaxation_energy": {"method": "r²SCAN in VASP, on its own structures, corrected for each cell's size", "in_the_first_supercell_at_one_k_point_eV": 0.16, "in_96_atoms_with_four_k_points_eV": 0.09, "note": "If the defect's level is nearly degenerate, those four can hide a real Jahn–Teller distortion, and that cell's value may itself be too low."}, "doubt": "In r²SCAN a larger supercell with four k-points makes the relaxation energy 44% lower. If the defect's level is nearly degenerate, those four can hide a real Jahn–Teller distortion, and that cell's value may itself be too low. Neither cell's value is known to be right. This capture's own is the first cell's, so it and the distance, Huang–Rhys factor, barrier and emission that go with it can't be trusted. The zero-phonon line doesn't depend on it.", "charge_before": 0, "captures": "electron", "zero_phonon_line_eV": 0.98, "relaxation_energy_eV": 0.17, "mean_phonon_energy_meV": 20, "huang_rhys_factor": null, "classical_barrier_to_nonradiative_capture_eV": null, "emission_peak_if_radiative_eV": null, "emission_width_at_300_K_eV": null}}}, "DD-RSH-CAM": {"method": {"name": "DD-RSH-CAM supercell at one k-point, with the atoms relaxed from where r²SCAN left them after a search in PBEsol, and corrected for its size, with r²SCAN's changes of energy in a larger supercell of 96 atoms at four k-points", "program": "Our DFT code, after the semilocal runs in VASP 6.6.1, with our own scripts for the search, the relaxations and the size correction", "known_error": "As it's run here, against 31 measured levels of 4d and 5d metals on a site (21 in Si or Ge), this method was 0.17 eV off on average, or 13% of the gap (32% at worst), and mostly too high, where guessing mid-gap is 25% off. Any that it didn't find in the gap (6) count as at its edge. That passed our mark. It gave no value for 2 more. The tests of the method as it's run here weren't blind: the calculation, and our rules for which values count, were refined after results on those cases had been seen, though nothing was fitted to them."}, "values": {"host_band_gap_eV": 1.89, "stable_charges": [1, 0, -1, -2, -3], "transition_levels": [{"charges": "+1/0", "above_valence_band_eV": 0.26, "below_conduction_band_eV": 1.63}, {"charges": "0/-1", "above_valence_band_eV": 0.71, "below_conduction_band_eV": 1.18}, {"charges": "-1/-2", "above_valence_band_eV": 1.29, "below_conduction_band_eV": 0.6}, {"charges": "-2/-3", "above_valence_band_eV": 1.86, "below_conduction_band_eV": 0.03}], "capture_of_a_carrier": {"check_of_the_relaxation_energy": {"method": "r²SCAN in VASP, on its own structures, corrected for each cell's size", "in_the_first_supercell_at_one_k_point_eV": 0.16, "in_96_atoms_with_four_k_points_eV": 0.09, "note": "If the defect's level is nearly degenerate, those four can hide a real Jahn–Teller distortion, and that cell's value may itself be too low."}, "doubt": "In r²SCAN a larger supercell with four k-points makes the relaxation energy 44% lower. If the defect's level is nearly degenerate, those four can hide a real Jahn–Teller distortion, and that cell's value may itself be too low. Neither cell's value is known to be right. This capture's own is the first cell's, so it and the distance, Huang–Rhys factor, barrier and emission that go with it can't be trusted. The zero-phonon line doesn't depend on it.", "charge_before": 0, "captures": "electron", "zero_phonon_line_eV": 1.18, "relaxation_energy_eV": 0.18, "mean_phonon_energy_meV": 20, "huang_rhys_factor": null, "classical_barrier_to_nonradiative_capture_eV": null, "emission_peak_if_radiative_eV": null, "emission_width_at_300_K_eV": null}}}}, "formation_energy_from_the_elements_in_mid_gap": {"about": "The guest comes from its element at 0 K, and any atom that it replaces returns to its own, so no compound limits their chemical potentials. The Fermi level is in the middle of HSE06's gap, and each method has its own lowest charge there. The elements have r²SCAN's structures and magnetic orders in each method, but for weak moments and moves worth under 0.05 eV, and any change that r²SCAN found in a larger supercell is added in each. Unless it's noted otherwise, the r²SCAN and rev-vdW-DF2 values are VASP's, shifted by our DFT code's difference from it on single points in r²SCAN. The HSE06 value comes from the same code and supercells as its levels, with no dispersion forces. The rev-vdW-DF2 value comes from single points in VASP on r²SCAN's structures and spins, at each charge within 0.5 eV of the lowest in r²SCAN. HSE06's and rev-vdW-DF2's formation energies haven't been checked against measurements. The charge in mid-gap is −1 in r²SCAN, −1 in HSE06, 0 in rev-vdW-DF2. HSE06's value rests on elemental Pd, and a hybrid is poorly suited to a metal with partly filled d bands.", "r²SCAN": {"program": "VASP, shifted towards our DFT code", "charge": -1, "energy_eV": 2.37}, "HSE06": {"program": "our DFT code", "charge": -1, "energy_eV": 2.2, "by_charge_with_fermi_level_at_valence_band_top_eV": {"+1": 2.12, "0": 2.34, "−1": 3.04, "−2": 4.27}}, "rev-vdW-DF2": {"program": "VASP, shifted towards our DFT code", "charge": 0, "energy_eV": 2.23}, "agreement": {"on_the_sign": "they agree", "spread_eV": 0.17, "spread_as_percent_of_the_mean_size": 7}}, "explaining_quantities": {"about": "These are for the first supercell, and the charges that came out stable, except those whose energy is only an estimate. Each functional relaxes from the last one's structure, and stops once it's predicted to gain under 8 meV more (16 in r²SCAN, after its first step), so distances may be a few hundredths of an Å off its own minimum, or still the last one's. One k-point can split bonds that should be equal, by as much as 6% for a soft centre in a narrow gap, and so a splitting of that size doesn't show a real distortion. A guest's move off its site may be false too. Orbitals are Kohn–Sham ones at the supercell's one k-point, which misses the band edges, and count from that functional's own valence-band top with no correction for the cell's charge, so they aren't transition levels. The nearest atoms needn't all be bonded.", "host_band_edges_on_r²SCAN's_structure_with_the_mean_potentials_aligned": {"r²SCAN": {"valence_band_top_eV": 0.0, "conduction_band_bottom_eV": 1.28}, "HSE06": {"valence_band_top_eV": -0.18, "conduction_band_bottom_eV": 1.49}}, "host_static_permittivity_in_r²SCAN_principal_values": [12.6, 12.6, 12.6], "r²SCAN": {"moments_and_shares": "within VASP's atomic spheres", "nearest_atoms_of_the_replaced_atom_Å": {"As": [2.45, 2.45, 2.45, 2.45]}, "by_charge": {"+2": {"nearest_atoms_Å": {"As": [2.44, 2.44, 2.45, 2.45]}, "guest_off_its_site_Å": 0.07, "largest_move_of_a_host_atom_Å": 0.1, "the_cell's_moment_μB": 1, "moment_on_the_guest_μB": 0.21, "highest_filled_orbital": {"eV": -0.35, "percent_on_the_guest": 25}, "lowest_empty_orbital": {"eV": -0.06, "percent_on_the_guest": 31}}, "+1": {"is_settled": false, "nearest_atoms_Å": {"As": [2.41, 2.41, 2.47, 2.47]}, "guest_off_its_site_Å": 0.23, "largest_move_of_a_host_atom_Å": 0.21, "the_cell's_moment_μB": 0, "highest_filled_orbital": {"eV": -0.21, "percent_on_the_guest": 28}, "lowest_empty_orbital": {"eV": 0.13, "percent_on_the_guest": 33}}, "0": {"is_settled": false, "nearest_atoms_Å": {"As": [2.41, 2.41, 2.49, 2.49]}, "guest_off_its_site_Å": 0.24, "largest_move_of_a_host_atom_Å": 0.2, "the_cell's_moment_μB": 1, "moment_on_the_guest_μB": 0.29, "highest_filled_orbital": {"eV": 0.02, "percent_on_the_guest": 32}, "lowest_empty_orbital": {"eV": 0.45, "percent_on_the_guest": 40}}, "-1": {"is_settled": false, "nearest_atoms_Å": {"As": [2.43, 2.43, 2.47, 2.47]}, "guest_off_its_site_Å": 0.15, "largest_move_of_a_host_atom_Å": 0.11, "the_cell's_moment_μB": 2, "moment_on_the_guest_μB": 0.64, "highest_filled_orbital": {"eV": 0.32, "percent_on_the_guest": 36}, "lowest_empty_orbital": {"eV": 0.78, "percent_on_the_guest": 46}}, "-2": {"nearest_atoms_Å": {"As": [2.43, 2.43, 2.43, 2.43]}, "guest_off_its_site_Å": 0.01, "largest_move_of_a_host_atom_Å": 0.11, "the_cell's_moment_μB": 1, "moment_on_the_guest_μB": 0.35, "highest_filled_orbital": {"eV": 0.64, "percent_on_the_guest": 47}, "lowest_empty_orbital": {"eV": 1.04, "percent_on_the_guest": 49}}}}, "HSE06": {"moments_and_shares": "Hirshfeld's and Voronoi's, in our DFT code", "nearest_atoms_of_the_replaced_atom_Å": {"As": [2.45, 2.45, 2.45, 2.45]}, "by_charge": {"+1": {"nearest_atoms_Å": {"As": [2.41, 2.46, 2.46]}, "guest_off_its_site_Å": 0.24, "largest_move_of_a_host_atom_Å": 0.23, "the_cell's_moment_μB": 0, "highest_filled_orbital": {"eV": -0.34, "percent_on_the_guest": 14}, "lowest_empty_orbital": {"eV": 0.47, "percent_on_the_guest": 23}}, "0": {"nearest_atoms_Å": {"As": [2.48, 2.48]}, "guest_off_its_site_Å": 0.26, "largest_move_of_a_host_atom_Å": 0.22, "the_cell's_moment_μB": 1, "moment_on_the_guest_μB": 0.31, "highest_filled_orbital": {"eV": -0.08, "percent_on_the_guest": 18}, "lowest_empty_orbital": {"eV": 0.8, "percent_on_the_guest": 28}}, "-1": {"no_atom_moved_in_this_functional": true, "nearest_atoms_Å": {"As": [2.43, 2.43, 2.47, 2.47]}, "guest_off_its_site_Å": 0.15, "largest_move_of_a_host_atom_Å": 0.11, "the_cell's_moment_μB": 2, "moment_on_the_guest_μB": 0.72, "highest_filled_orbital": {"eV": 0.21, "percent_on_the_guest": 22}, "lowest_empty_orbital": {"eV": 1.19, "percent_on_the_guest": 33}}, "-2": {"nearest_atoms_Å": {"As": [2.43, 2.43, 2.43, 2.44]}, "guest_off_its_site_Å": 0.01, "largest_move_of_a_host_atom_Å": 0.11, "the_cell's_moment_μB": 1, "moment_on_the_guest_μB": 0.42, "highest_filled_orbital": {"eV": 0.53, "percent_on_the_guest": 25}, "lowest_empty_orbital": {"eV": 1.55, "percent_on_the_guest": 36}}}}, "DD-RSH-CAM": {"moments_and_shares": "Hirshfeld's and Voronoi's, in our DFT code", "nearest_atoms_of_the_replaced_atom_Å": {"As": [2.45, 2.45, 2.45, 2.45]}, "by_charge": {"+1": {"nearest_atoms_Å": {"As": [2.45, 2.45]}, "guest_off_its_site_Å": 0.25, "largest_move_of_a_host_atom_Å": 0.24, "the_cell's_moment_μB": 0, "highest_filled_orbital": {"eV": -0.35, "percent_on_the_guest": 12}, "lowest_empty_orbital": {"eV": 0.57, "percent_on_the_guest": 21}}, "0": {"nearest_atoms_Å": {"As": [2.48, 2.48]}, "guest_off_its_site_Å": 0.28, "largest_move_of_a_host_atom_Å": 0.24, "the_cell's_moment_μB": 1, "moment_on_the_guest_μB": 0.33, "highest_filled_orbital": {"eV": -0.1, "percent_on_the_guest": 15}, "lowest_empty_orbital": {"eV": 0.92, "percent_on_the_guest": 28}}, "-1": {"nearest_atoms_Å": {"As": [2.43, 2.43, 2.46, 2.47]}, "guest_off_its_site_Å": 0.17, "largest_move_of_a_host_atom_Å": 0.14, "the_cell's_moment_μB": 2, "moment_on_the_guest_μB": 0.78, "highest_filled_orbital": {"eV": 0.16, "percent_on_the_guest": 18}, "lowest_empty_orbital": {"eV": 1.34, "percent_on_the_guest": 34}}, "-2": {"nearest_atoms_Å": {"As": [2.43, 2.43, 2.44, 2.44]}, "guest_off_its_site_Å": 0.0, "largest_move_of_a_host_atom_Å": 0.11, "the_cell's_moment_μB": 1, "moment_on_the_guest_μB": 0.48, "highest_filled_orbital": {"eV": 0.48, "percent_on_the_guest": 21}, "lowest_empty_orbital": {"eV": 1.78, "percent_on_the_guest": 37}}, "-3": {"nearest_atoms_Å": {"As": [2.41]}, "guest_off_its_site_Å": 0.0, "largest_move_of_a_host_atom_Å": 0.12, "the_cell's_moment_μB": 0, "highest_filled_orbital": {"eV": 0.79, "percent_on_the_guest": 30}, "lowest_empty_orbital": {"eV": 2.46, "percent_on_the_guest": 1}}}}}, "structure": {"host": {"relaxed_in": "r²SCAN", "relaxed_by": "our DFT code", "cell": {"a": 5.671}, "sites": [["Ga", "3c", 0, 0.5, 0.5], ["Al", "1a", 0, 0, 0], ["As", "4e", 0.2498, 0.2498, 0.2498]], "starting_structure": "an ordered model of a disordered alloy, made by putting other elements into a structure from the Materials Project or the Crystallography Open Database and relaxing it with the learned potential PET-OMat"}, "defect_in_r²SCAN": {"supercell_vectors_Å": [[-5.671, -5.671, 5.671], [-5.671, 5.671, 5.671], [-5.671, 0.0, -11.342]], "the_16_nearest_atoms_from_the_guest_by_charge_Å": {"+2": [["As", 1.49, -1.28, -1.44], ["As", -1.49, -1.29, 1.44], ["As", 1.42, 1.45, 1.37], ["As", -1.42, 1.45, -1.37], ["Ga", 0.06, -2.72, 2.81], ["Ga", -0.05, -2.72, -2.82], ["Ga", -2.85, -2.75, -0.04], ["Ga", 2.87, -2.75, 0.03], ["Ga", -0.03, 2.88, 2.82], ["Ga", 2.87, 0.01, 2.83], ["Ga", 0.04, 2.88, -2.82], ["Ga", -2.86, 0.01, -2.84], ["Ga", -2.85, 2.91, 0.05], ["Ga", 2.86, 2.91, -0.06], ["Ga", -2.89, 0.12, 2.88], ["Ga", 2.9, 0.11, -2.89]], "+1, not settled": [["As", 1.57, -1.07, -1.48], ["As", -1.57, -1.07, 1.49], ["As", -1.4, 1.55, -1.32], ["As", 1.4, 1.54, 1.33], ["Ga", -0.01, -2.52, -2.79], ["Ga", 0.02, -2.52, 2.8], ["Ga", -2.87, -2.56, 0.0], ["Ga", 2.88, -2.57, 0.0], ["Ga", -2.85, 0.17, -2.82], ["Ga", 2.85, 0.17, 2.82], ["Ga", 0.02, 3.0, -2.77], ["Ga", -0.01, 3.0, 2.78], ["Ga", 2.84, 3.03, -0.04], ["Ga", -2.84, 3.03, 0.05], ["Ga", 2.95, 0.26, -2.93], ["Ga", -2.94, 0.26, 2.94]], "0, not settled": [["As", 1.54, -1.05, -1.52], ["As", -1.54, -1.05, 1.52], ["As", -1.4, 1.52, -1.39], ["As", 1.39, 1.52, 1.39], ["Ga", 0.0, -2.52, -2.82], ["Ga", -0.01, -2.52, 2.82], ["Ga", -2.83, -2.52, 0.01], ["Ga", 2.84, -2.52, -0.01], ["Ga", 2.86, 0.22, 2.86], ["Ga", -2.86, 0.22, -2.86], ["Ga", 0.0, 3.0, -2.8], ["Ga", 0.0, 3.0, 2.8], ["Ga", 2.8, 3.0, 0.0], ["Ga", -2.81, 3.0, 0.0], ["Ga", -2.95, 0.26, 2.95], ["Ga", 2.96, 0.25, -2.95]], "-1, not settled": [["As", 1.5, -1.22, -1.47], ["As", -1.5, -1.22, 1.47], ["As", -1.39, 1.52, -1.37], ["As", 1.38, 1.52, 1.37], ["Ga", 0.04, -2.65, -2.82], ["Ga", -0.04, -2.65, 2.82], ["Ga", -2.84, -2.66, 0.04], ["Ga", 2.84, -2.66, -0.04], ["Ga", 2.82, 0.16, 2.81], ["Ga", -2.82, 0.16, -2.81], ["Ga", -0.01, 2.95, -2.8], ["Ga", 0.01, 2.95, 2.8], ["Ga", 2.89, 0.13, -2.88], ["Ga", -2.89, 0.13, 2.88], ["Ga", 2.82, 2.96, 0.01], ["Ga", -2.82, 2.96, -0.01]], "-2": [["As", 1.44, -1.34, -1.43], ["As", -1.43, -1.34, 1.44], ["As", -1.44, 1.33, -1.45], ["As", 1.44, 1.32, 1.45], ["Ga", 2.81, 2.77, 0.05], ["Ga", -2.8, 2.77, -0.05], ["Ga", 0.05, 2.77, 2.81], ["Ga", -0.04, 2.77, -2.81], ["Ga", -2.81, -2.79, 0.05], ["Ga", 0.06, -2.79, -2.82], ["Ga", -0.05, -2.79, 2.83], ["Ga", 2.82, -2.79, -0.06], ["Ga", -2.86, 0.03, -2.88], ["Ga", -2.88, -0.06, 2.86], ["Ga", 2.89, -0.07, -2.86], ["Ga", 2.87, 0.04, 2.88]]}}}, "notes": {"on all the methods": ["Charges from +3 to −3 were calculated, in a supercell of 48 atoms whose images lie 9.8 Å apart. There, at one mean-value k-point, away from Γ, VASP relaxed 56 defect structures with PBEsol, and then, with r²SCAN, the best at each charge that the defect held. A relaxation stops, often at its first step in the second functional, once it is predicted to gain under 4 meV more in the first or 8 meV in the second (16 after its first step), and that gain is counted. One that runs out of steps may have up to 50 meV left. The size correction (after Kumagai and Oba) uses a static permittivity of 12.6. Of the structures in PBEsol, 32 began from random distortions, at charges of +2, +1, 0, −1, −2 and −3. Where PBEsol left other forms near the best there, the lowest few were relaxed in r²SCAN too. That stage found no clearly lower state that is counted.", "Only the nearest neighbours are listed, so longer bonds may be left out.", "Every value leaves out spin–orbit coupling, which in r²SCAN narrows the host's gap by 0.10 eV (8%).", "The host was relaxed with its symmetry kept. On a coarser k-mesh that both codes took, VASP's gap with the supercell's PAW files differs from our DFT code's in HSE06 by −0.017 eV (−1.0%), and in DD-RSH-CAM by −0.084 eV (−4.5%). The conduction-band bottom is set by our DFT code's gap, so depths below it from VASP's cells would change by as much against VASP's own.", "DD-RSH-CAM's share of exact exchange comes from the electronic permittivity in r²SCAN, and wasn't made self-consistent. Fitted to the screening in the random-phase approximation on r²SCAN's bands, its inverse range is 1.20 Å⁻¹.", "The search can still miss a lower structure. In 91 settled defects of a random sample, twelve further random starting structures at each charge that they held lowered the least energy at some Fermi level by over 0.1 eV in 11, in r²SCAN's first supercell. The median of those falls was 0.4 eV (17% of the gap), and the largest 1.9 eV. Counting unstable charges too, 27 of 424 states fell by over 0.1 eV. This record's values include no such further random structures.", "To scale any error here, 0.1 eV is 6% of this crystal's gap in HSE06. The tests and other runs of ours that the methods' notes cite mostly used earlier builds of the programs."], "on r²SCAN": ["Aligned by the mean electrostatic potential, HSE06's valence-band top lies 0.18 eV below r²SCAN's, and its conduction-band bottom 0.21 eV above r²SCAN's, whose gap is 1.28 eV with the supercell's settings. Unless it is said below, a deep level stays put while those edges move, so its depth changes by that edge's shift.", "With r²SCAN, VASP also relaxed the states that are stable or nearly so in a larger supercell, of 96 atoms whose images lie 13.9 Å apart, and corrected them likewise. That changed their energies by −0.56 eV at +2, −0.28 eV at +1, −0.12 eV at 0, −0.07 eV at −1, −0.01 eV at −2 and +0.01 eV at −3. In that cell they and the perfect crystal were last relaxed with four k-points in place of one, which by itself changed their energies by up to 0.14 eV. The results include those changes, while the structures and the relaxation that follows a capture are the first cell's. Any other charge takes the change of the nearest one that was repeated. Counting from the valence-band top, the first cell alone gave (+1/0) at 0.15 eV; (0/−1) at 0.68 eV; (−1/−2) at 1.21 eV. A still larger cell might move (+2/+1) and (+1/0) by up to as much again, either way.", "At a charge of −1, with two unpaired electrons and 48% of the atoms' spin on one Pd, it has 4 As at 2.43 to 2.47 Å, where Al had 4 As at 2.45 Å. At a charge of −2, with one unpaired electron and 51% of the atoms' spin on one Pd, it has 4 As at 2.43 Å, where Al had 4 As at 2.45 Å. At a charge of 0, with one unpaired electron and 43% of the atoms' spin on one Pd, it has 4 As at 2.41 to 2.49 Å, where Al had 4 As at 2.45 Å. At a charge of +1, it has 4 As at 2.41 to 2.47 Å, where Al had 4 As at 2.45 Å. At a charge of +2, with one unpaired electron and 64% of the atoms' spin on one Pd and two As, it has 4 As at 2.44 Å, where Al had 4 As at 2.45 Å.", "These energies put the crystal 3 meV per atom above its competing phases of other formulas, which is within the functional's error, so it is taken as level with them, which narrows the chemical potentials' range or fixes them.", "At a charge of 0 the defect can capture an electron from the conduction-band bottom, which frees 0.93 eV. The atoms then move, by 3.0 amu^½ Å in mass-weighted distance, and give 0.16 eV to phonons. Of that relaxation, 0.03 eV is the correction for the cell's size, mostly for the ions' polarisation beyond it. The motion and its forces are only those within the cell. By the forces that set off that motion, the phonons' mean energy is 20 meV. Any error in HSE06's gap passes into these energies. This isn't the light of a transition within Pd's own d or f shells, which wasn't calculated. In our tests of an earlier version of this method in GaN, emission peaks were 0.15 to 0.9 eV too low, or 4 to 26% of its gap. In r²SCAN a larger supercell with four k-points makes the relaxation energy 44% lower. If the defect's level is nearly degenerate, those four can hide a real Jahn–Teller distortion, and that cell's value may itself be too low. Neither cell's value is known to be right. This capture's own is the first cell's, so it and the distance, Huang–Rhys factor, barrier and emission that go with it can't be trusted. The zero-phonon line doesn't depend on it.", "Where Pd has a partly filled d or f shell, its levels are less sure, since r²SCAN misplaces such a shell. The spin isn't settled, since in the first supercell, with two unpaired electrons the charge of +1 lies only about 0.06 eV higher than with none; and with three unpaired electrons the charge of 0 lies only about 0.02 eV higher than with one; and with no unpaired electrons the charge of −1 lies only about 0.01 eV higher than with two. That near the valence-band top, and at so high a charge, (+2/+1) may not lie in the gap at all, given the error of the correction for the cell's size.", "At a charge of +3, where it isn't stable, the last carriers may be the band's own, which only so small a cell holds near the defect. The level (+2/+1) lies inside r²SCAN's own valence band, and would leave the gap if it moved with that edge to HSE06's.", "The chemical potentials rest on energies at 0 K in r²SCAN, by our DFT code, of the elements, the host and any competing phases, each relaxed within its symmetry and searched for lower magnetic states in small cells. Those phases were picked from lists of known and predicted crystals by earlier calculations and learned potentials' estimates, so one may have been missed. Unmeasured cells that seem to be only the host with a little of the guest weren't counted."], "on HSE06": ["Our DFT code then relaxed the perfect cell and ten of the defect's structures in HSE06, on the same lattice. The perfect cell's atoms hardly moved. The valence-band top and the gap of 1.67 eV are HSE06's by our DFT code for the crystal's own cell, whose atoms were relaxed likewise, but on a k-mesh and with its symmetry kept. That hardly changed the gap.", "At each structure's end our DFT code searched for a lower electronic state, with the net spin free. The atoms were held in that search, so it can miss a state that is lower only once they have moved. For the states that count it found none more than 0.03 eV lower.", "With r²SCAN, VASP also relaxed the states that are stable or nearly so in a larger supercell, of 96 atoms whose images lie 13.9 Å apart, and corrected them likewise. That changed their energies by −0.56 eV at +2, −0.28 eV at +1, −0.12 eV at 0, −0.07 eV at −1, −0.01 eV at −2 and +0.01 eV at −3. In that cell they and the perfect crystal were last relaxed with four k-points in place of one, which by itself changed their energies by up to 0.14 eV. HSE06 wasn't run in that cell, and its energies at those charges are given the same changes. A still larger cell might move a level by up to as much again, either way. Any other charge takes the change of the nearest one that was repeated.", "As the Fermi level rises through the gap, the defect's charge goes from +1 to 0, then −1, then −2. (+1/0) lies 0.23 eV above the valence-band top and 1.45 eV below the conduction-band bottom. (0/−1) lies 0.70 eV above the valence-band top and 0.98 eV below the conduction-band bottom. (−1/−2) lies 1.23 eV above the valence-band top and 0.44 eV below the conduction-band bottom.", "Counting from the valence-band top, the study from r²SCAN's energies, in the same gap, has (+2/+1) at 0.02 eV; (+1/0) at 0.30 eV; (0/−1) at 0.74 eV; (−1/−2) at 1.26 eV.", "At a charge of −1, with two unpaired electrons and 36% of the atoms' spin on one Pd, it has 4 As at 2.43 to 2.47 Å, where Al had 4 As at 2.45 Å. At a charge of 0, with one unpaired electron and 64% of the atoms' spin on one Pd and two As, it has 4 As at 2.40 to 2.48 Å, where Al had 4 As at 2.45 Å, and lies 0.3 Å off the site. At a charge of −2, with one unpaired electron and 42% of the atoms' spin on one Pd, it has 4 As at 2.43 Å, where Al had 4 As at 2.45 Å. At a charge of +1, it has 4 As at 2.40 to 2.46 Å, where Al had 4 As at 2.45 Å.", "The defect's own relaxation in HSE06 gained 0.00 eV at +3, 0.00 eV at +2, 0.01 eV at +1, 0.00 eV at 0, 0.00 eV at −1, 0.00 eV at −2 and 0.00 eV at −3.", "At a charge of 0 the defect can capture an electron from the conduction-band bottom, which frees 0.98 eV. The atoms then move, by 3.3 amu^½ Å in mass-weighted distance, and give 0.17 eV to phonons. Of that relaxation, 0.03 eV is the correction for the cell's size, mostly for the ions' polarisation beyond it. The motion and its forces are only those within the cell. By the forces that set off that motion, the phonons' mean energy is 20 meV. Any error in HSE06's gap passes into these energies. This isn't the light of a transition within Pd's own d or f shells, which wasn't calculated. This hybrid's light, as it's calculated here, wasn't checked against measurement. In r²SCAN a larger supercell with four k-points makes the relaxation energy 44% lower. If the defect's level is nearly degenerate, those four can hide a real Jahn–Teller distortion, and that cell's value may itself be too low. Neither cell's value is known to be right. This capture's own is the first cell's, so it and the distance, Huang–Rhys factor, barrier and emission that go with it can't be trusted. The zero-phonon line doesn't depend on it.", "Where Pd has a partly filled d or f shell, its levels are less sure, since its starting structures and spins come from semilocal functionals, and a hybrid too can misplace such a shell."], "on DD-RSH-CAM": ["Our DFT code then relaxed the perfect cell and ten of the defect's structures in DD-RSH-CAM, on the same lattice. The perfect cell's atoms moved by up to 0.01 Å, which gained 0.01 eV, and the defect's structures were given the same moves beforehand. The valence-band top and the gap of 1.89 eV are DD-RSH-CAM's by our DFT code for the crystal's own cell, whose atoms were relaxed likewise, but on a k-mesh and with its symmetry kept. That widened the gap by 0.01 eV. DD-RSH-CAM's share of exact exchange falls from 100% at short range to 9% at long range, which is the inverse of the crystal's electronic permittivity, and is half way between at 0.4 Å.", "At each structure's end our DFT code searched for a lower electronic state, with the net spin free. The atoms were held in that search, so it can miss a state that is lower only once they have moved. For the states that count it found none more than 0.03 eV lower.", "With r²SCAN, VASP also relaxed the states that are stable or nearly so in a larger supercell, of 96 atoms whose images lie 13.9 Å apart, and corrected them likewise. That changed their energies by −0.56 eV at +2, −0.28 eV at +1, −0.12 eV at 0, −0.07 eV at −1, −0.01 eV at −2 and +0.01 eV at −3. In that cell they and the perfect crystal were last relaxed with four k-points in place of one, which by itself changed their energies by up to 0.14 eV. DD-RSH-CAM wasn't run in that cell, and its energies at those charges are given the same changes. A still larger cell might move a level by up to as much again, either way. Any other charge takes the change of the nearest one that was repeated.", "As the Fermi level rises through the gap, the defect's charge goes from +1 to 0, then −1, then −2, then −3. (+1/0) lies 0.26 eV above the valence-band top and 1.63 eV below the conduction-band bottom. (0/−1) lies 0.71 eV above the valence-band top and 1.18 eV below the conduction-band bottom. (−1/−2) lies 1.29 eV above the valence-band top and 0.60 eV below the conduction-band bottom. (−2/−3) lies 1.86 eV above the valence-band top and 0.03 eV below the conduction-band bottom.", "Counting from the valence-band top, the study from r²SCAN's energies, in HSE06's gap of 1.7 eV, has (+2/+1) at 0.02 eV; (+1/0) at 0.30 eV; (0/−1) at 0.74 eV; (−1/−2) at 1.26 eV. That puts (+2/+1) 1.65 eV, (+1/0) 1.37 eV, (0/−1) 0.93 eV and (−1/−2) 0.41 eV below HSE06's conduction-band bottom.", "At a charge of −1, with two unpaired electrons and 39% of the atoms' spin on one Pd, it has 4 As at 2.43 to 2.47 Å, where Al had 4 As at 2.45 Å. At a charge of 0, with one unpaired electron and 66% of the atoms' spin on one Pd and two As, it has 4 As at 2.40 to 2.48 Å, where Al had 4 As at 2.45 Å, and lies 0.3 Å off the site. At a charge of −2, with one unpaired electron and 47% of the atoms' spin on one Pd, it has 4 As at 2.44 Å, where Al had 4 As at 2.45 Å. At a charge of +1, it has 4 As at 2.40 to 2.45 Å, where Al had 4 As at 2.45 Å, and lies 0.3 Å off the site. At a charge of −3, it has 4 As at 2.40 Å, where Al had 4 As at 2.45 Å.", "The defect's own relaxation in DD-RSH-CAM gained 0.00 eV at +3, 0.00 eV at +2, 0.01 eV at +1, 0.01 eV at 0, 0.01 eV at −1, 0.01 eV at −2 and 0.01 eV at −3.", "At a charge of 0 the defect can capture an electron from the conduction-band bottom, which frees 1.18 eV. The atoms then move, by 3.3 amu^½ Å in mass-weighted distance, and give 0.18 eV to phonons. Of that relaxation, 0.03 eV is the correction for the cell's size, mostly for the ions' polarisation beyond it. The motion and its forces are only those within the cell. By the forces that set off that motion, the phonons' mean energy is 20 meV. Any error in DD-RSH-CAM's gap passes into these energies. This isn't the light of a transition within Pd's own d or f shells, which wasn't calculated. This hybrid's light, as it's calculated here, wasn't checked against measurement. In r²SCAN a larger supercell with four k-points makes the relaxation energy 44% lower. If the defect's level is nearly degenerate, those four can hide a real Jahn–Teller distortion, and that cell's value may itself be too low. Neither cell's value is known to be right. This capture's own is the first cell's, so it and the distance, Huang–Rhys factor, barrier and emission that go with it can't be trusted. The zero-phonon line doesn't depend on it.", "Where Pd has a partly filled d or f shell, its levels are less sure, since its starting structures and spins come from semilocal functionals, and a hybrid too can misplace such a shell. That near the conduction-band bottom, and at so high a charge, (−2/−3) may not lie in the gap at all, given the error of the correction for the cell's size."]}, "run_times": ["HSE06 single point, with a search for lower states, in our DFT code, 2 runs (48 atoms): 184 to 263 s each on 8 vCPUs (AMD EPYC).", "HSE06 relaxation, with a search for lower states, in our DFT code, 11 runs (48 atoms): 74 to 975 s each on 8 vCPUs (AMD EPYC, Intel Xeon).", "HSE06 band edges of the host in our DFT code, 2 runs (8 atoms): 12 s each on 16 vCPUs (AMD EPYC).", "HSE06 relaxation of the host's own cell in our DFT code (8 atoms): 14 s on 8 vCPUs (AMD EPYC).", "DD-RSH-CAM single point, with a search for lower states, in our DFT code, 2 runs (48 atoms): 190 to 306 s each on 8 vCPUs (AMD EPYC).", "DD-RSH-CAM relaxation, with a search for lower states, in our DFT code, 11 runs (48 atoms): 203 to 1,212 s each on 8 vCPUs (AMD EPYC, Intel Xeon).", "DD-RSH-CAM band edges of the host in our DFT code, 2 runs (8 atoms): 10 to 16 s each on 16 vCPUs (AMD EPYC, Intel Xeon).", "DD-RSH-CAM relaxation of the host's own cell in our DFT code (8 atoms): 29 s on 8 vCPUs (Intel Xeon).", "HSE06 single point of a reference in our DFT code, 2 runs (1 atoms): 7 to 12 s each on 8 vCPUs (AMD EPYC).", "r²SCAN single point, with a search for lower states, in our DFT code, 6 runs (48 atoms): 27 to 241 s each on 8 vCPUs (AMD EPYC, Intel Xeon).", "r²SCAN single point of a reference in our DFT code, 2 runs (1 atoms): 2 to 3 s each on 8 vCPUs (AMD EPYC).", "G₀W₀ of the host in our DFT code (8 atoms): 9 s on 16 vCPUs (AMD EPYC).", "G₀W₀ of a doped supercell in our DFT code (48 atoms): 82 s on 16 vCPUs (AMD EPYC)."]}